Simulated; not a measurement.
{"formula": "TaMnFeAl", "space_group": "F-43m", "property": "orbital make-up of the electronic states", "method": {"name": "r²SCAN, with Löwdin's projections of the states", "program": "our DFT code", "known_error": "In our tests on 61 crystals, our DFT code and VASP agreed within 0.05 eV on a centre and 1 point on a share nine times in ten, but another choice of orbitals often changes a share by 10 to 60% of itself, and typically moves a centre by 0.1 eV, or by 0.3 for an early metal's d and 0.7 for a metal's p."}, "notes": ["Our DFT code projects the states on free atoms' orbitals, made orthogonal by Löwdin's method, and our own script averages over energy, so counts and shares are approximate.", "A shell's centre is the mean energy of the middle 80% of its filled states, over all its element's atoms, and its marks are the means around their 10% and 90% points. Its count includes its share of the bonds, so a formally empty shell has one too.", "Energies are from the Fermi level, and states are counted down to −12 eV, or −17 for Ta 5d and Al 3p. A shell may have gaps between its marks, so its centre is a mean and needn't be a level. Weight in a distant band can pull a mark far out, and the centre too.", "Densities of states are of both spins, and are converged to about 5%, except beside narrow peaks and in dips. Those at the Fermi level are averaged over about 0.1 eV, so beside a steep edge they take in its tail.", "The rest of the states lies in shells that aren't named, such as most elements' outer s, or in no orbital, as between the atoms. Most metals' empty p shells aren't projected on, so their neighbours' counts and shares take in part of that weight.", "These states are calculated without spin–orbit coupling, which would split Ta 5d.", "The remaining notes are on the crystal's structure and ground state.", "r²SCAN puts the magnetic metals Cr, Fe and Co too low in energy beside many of their compounds, so one that has been made can seem unstable, most of all where that element is among its competing phases.", "r²SCAN can give a metal moments that are too large, or that the real one lacks, and can choose the wrong order."], "structure": {"cell": {"a": 6.119}, "sites": [["Ta", "4a", 0, 0, 0], ["Mn", "4c", 0.25, 0.25, 0.25], ["Fe", "4d", 0.75, 0.75, 0.75], ["Al", "4b", 0.5, 0.5, 0.5]], "relaxed_in": "r²SCAN", "starting_structure": "a calculated one from the Open Quantum Materials Database"}, "values": {"filled_shells": {"Ta 5d": {"electrons_per_atom": 4.2, "centre_eV": -2.65, "lower_mark_eV": -5.2, "upper_mark_eV": -0.8}, "Mn 3d": {"electrons_per_atom": 5.7, "centre_eV": -2.99, "lower_mark_eV": -4.5, "upper_mark_eV": -1.0}, "Fe 3d": {"electrons_per_atom": 6.8, "centre_eV": -2.66, "lower_mark_eV": -4.3, "upper_mark_eV": -0.8}, "Al 3p": {"electrons_per_atom": 2.7, "centre_eV": -3.4, "lower_mark_eV": -6.1, "upper_mark_eV": -0.9}}, "states_at_the_fermi_level_per_eV_per_atom": 0.38, "mean_states_per_eV_per_atom_in_ranges_from_the_fermi_level": {"−1.5 to 0 eV": 0.74, "−0.3 to 0 eV": 0.44, "0 to 0.3 eV": 0.55, "0 to 1.5 eV": 0.67}, "shares_at_the_fermi_level_percent": {"Fe 3d": 29, "Ta 5d": 27, "Mn 3d": 24, "Al 3p": 10, "the rest": 10}, "states_at_the_fermi_level_per_eV_per_atom_of_its_element": {"Ta 5d": 0.41, "Mn 3d": 0.36, "Fe 3d": 0.44, "Al 3p": 0.15}}, "ground_state": {"method": "r²SCAN", "program": "our DFT code", "energy_above_hull_meV_per_atom": 74, "magnetic_order": "ferrimagnetic"}, "notes_on_the_results": {"notes": ["Within 1.5 eV of the Fermi level the density of states, per eV and atom and averaged over about 0.1 eV, is highest (1.14) at −1.35 eV. Within 1.5 eV of the Fermi level it is lowest (0.26) at +1.40 eV."]}, "run_times": {"this_property": ["Our DFT code, r²SCAN single point with density of states (4 atoms, 10×10×10 k-mesh, 19×19×19 k-mesh for the density of states, spin-polarised): 83 s on 4 vCPUs (AMD EPYC)."]}}